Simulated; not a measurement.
{"formula": "YCo3O6", "space_group": "C2/m", "property": "point defect", "of": {"defect": "Zr on Y's site"}, "method": {"name": "r²SCAN supercell at one k-point, searched from several starting structures in PBEsol, corrected for its size, and set against HSE06's band edges", "program": "VASP 6.6.1, with our DFT code for the band edges and the permittivity, and pydefect 0.10.1 for the correction"}, "notes": ["Charges from +1 to −3 were calculated, in a supercell of 80 atoms whose images lie 9.8 Å apart. There, at one mean-value k-point, away from Γ, VASP relaxed 23 defect structures with PBEsol, and then, with r²SCAN, the best at each charge that the defect held. A relaxation stops, often at its first step in the second functional, once it is predicted to gain under 4 meV more in the first or 8 meV in the second, and that gain is counted. One that runs out of steps may have up to 50 meV left. The size correction (after Kumagai and Oba) uses a static permittivity of 11.2 to 11.6 by axis.", "Each charge's spin was chosen at a k-point that splits degenerate levels, and in PBEsol unless another came close there, so a higher one may be the true one. Only the nearest neighbours are listed, so longer bonds may be left out. The host's Co may turn high-spin beside a defect, which wasn't sought, so lower states may have been missed.", "The remaining notes are on the crystal's structure and ground state.", "The gap in r²SCAN is typically 20 to 30% too narrow, by our tests."], "caution": "Some of these results are doubtful; see the notes after them.", "values": {"stable_charges": null, "transition_levels": null, "formation_energy_with_fermi_level_at_valence_band_top_eV": null, "formation_energy_with_fermi_level_in_mid_gap_eV": null}, "structure": {"cell": {"a": 4.881, "b": 8.448, "c": 5.452, "beta": 107.28}, "sites": [["Y", "2a", 0, 0, 0], ["Co", "2d", 0, 0.5, 0.5], ["Co", "4h", 0, 0.1682, 0.5], ["O", "4i", 0.2277, 0, 0.6907], ["O", "8j", 0.2319, 0.3345, 0.6928]], "relaxed_in": "r²SCAN", "starting_structure": "a guess, made by putting other elements into another crystal's structure, and relaxing or resizing it with learned potentials"}, "ground_state": {"method": "r²SCAN", "program": "our DFT code", "energy_above_hull_meV_per_atom": 5, "magnetic_order": "none"}, "notes_on_the_results": {"notes": ["The band edges are HSE06's, by our DFT code, 4.2 eV apart. Aligned by the mean electrostatic potential, HSE06's valence-band top lies 1.58 eV below r²SCAN's, and its conduction-band bottom 0.77 eV above r²SCAN's, whose gap is 1.82 eV with the supercell's settings. Unless it is said below, a deep level stays put while those edges move, so its depth changes by that edge's shift.", "The defect's levels aren't settled, since at a charge of −2 a run didn't finish or didn't settle.", "The study goes on without counting those runs of the defect, so none of the numbers below is settled. As the Fermi level rises through the gap, the defect's charge goes from +1 to 0, then −1, then −2, then −3. (+1/0) lies 3.10 eV above the valence-band top and 1.07 eV below the conduction-band bottom. (0/−1) lies 3.28 eV above the valence-band top and 0.89 eV below the conduction-band bottom. (−1/−2) lies 3.35 eV above the valence-band top and 0.82 eV below the conduction-band bottom. (−2/−3) lies 3.87 eV above the valence-band top and 0.30 eV below the conduction-band bottom. But one of the defect's orbitals is on the border between those that move with their band edge and those that don't, which leaves its level (−2/−3) unsettled. A missing state could only deepen the donor level.", "At a charge of +1, it has 6 O at 2.15 Å, where Y had 6 O at 2.28 Å. At a charge of 0, with one unpaired electron and 80% of the atoms' spin on two Co, it has 6 O at 2.09 to 2.16 Å, where Y had 6 O at 2.28 Å. At a charge of −1, with two unpaired electrons and 78% of the atoms' spin on two Co, it has 6 O at 2.05 to 2.17 Å, where Y had 6 O at 2.28 Å. At a charge of −2, with three unpaired electrons and 81% of the atoms' spin on three Co, it has 6 O at 2.04 to 2.26 Å, where Y had 6 O at 2.28 Å. At a charge of −3, with four unpaired electrons and 81% of the atoms' spin on four Co, it has 6 O at 1.97 to 2.30 Å, where Y had 6 O at 2.28 Å.", "Formation energy, not settled: 1.91 eV with the Fermi level in mid-gap (−0.17 eV at the valence-band top and 0.92 eV at the conduction-band bottom), with chemical potentials, counted from the elements at 0 K, of −9.78 eV for Zr and −8.58 eV for Y, in equilibrium with solid Co₂O₃ (structure by analogy), solid YCoO₃ from the Materials Project, solid Co₃O₄ from the Materials Project and solid Y₄Zr₃O₁₂ from the Materials Project. By these energies the crystal can't form from O₂ at 1000 K and 1 bar (−1.10 eV for O), so, of the growths that its competing phases allow, the one that needs the least of that gas is taken, whether or not it is the best. Where the energy is below zero, the defect would form until it had moved the Fermi level. These energies put the crystal 5 meV per atom above its competing phases of other formulas, which is within the functional's error, so it is taken as level with them, which narrows the chemical potentials' range or fixes them.", "At a charge of 0 the defect can capture a hole from the valence-band top, which frees 3.10 eV. Its luminescence isn't settled, since its levels aren't, so these numbers are only for information. The atoms then move, by 0.7 amu^½ Å in mass-weighted distance, and give 0.34 eV to phonons, so the emission peaks at 2.76 eV. Of that relaxation, 0.12 eV is the correction for the cell's size, mostly for the ions' polarisation beyond it. The motion and its forces are only those within the cell. By the forces that set off that motion, the phonons' mean energy is 72 meV, and so the Huang–Rhys factor is 4.7. That makes the band 0.36 eV wide at half its height in the cold, and 0.39 eV at 300 K. The two states' parabolas cross 5.7 eV up, which is the classical barrier to capture without light. Any error in HSE06's gap passes into these energies.", "At a charge of −2 at least one starting structure didn't settle, or rearranged the whole cell, and is left out. Where Zr has a partly filled d or f shell, its levels are less sure, since r²SCAN misplaces such a shell. The spin isn't settled, since with two unpaired electrons the charge of −3 lies only about 0.01 eV higher than with four. This method has missed carriers that trap themselves on low-spin Co in its oxides, so it may miss one on Co here, and a level near a band edge may in truth be deeper. That near the conduction-band bottom, and at so high a charge, (−2/−3) may not lie in the gap at all, given the error of the correction for the cell's size."], "on_the_method": {"known_error": "Twenty donors' levels were 0.15 eV from measured ones on average, but the seven deeper than 0.1 eV were 0.4 off and the worst 1.4; formation energies were 0.5 eV off for Schottky and Frenkel pairs, nearly all in halides, and a like calculation of neutral oxygen vacancies was 0.8 eV off."}}, "run_times": {"this_property": ["Our DFT code, r²SCAN single point (10 atoms, 100 k-points): 6 s on 4 vCPUs (Intel Xeon).", "Our DFT code, HSE06 single point with band energies (10 atoms, 100 k-points, bands at 9 k-points): 79 s on 16 vCPUs (Intel Xeon).", "Our DFT code, r²SCAN single point with band energies (10 atoms, 180 k-points, bands at 4 k-points): 9 s on 4 vCPUs (Intel Xeon).", "Our DFT code, r²SCAN DFPT Γ-point phonons, permittivity and Born charges with their ground state (10 atoms, 180 k-points, further k-points of its own for the field's response): 33 s on 16 vCPUs (Intel Xeon).", "pydefect, finite-size charge corrections, 26 runs: 1 to 3 s each on 4 vCPUs, summing to 58 s.", "Its runs, timed or not, include those on the perfect crystal, and any on an element, but not those behind its hull of competing phases."]}}